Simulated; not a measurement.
{"formula": "CuC3H6S3I", "space_group": "P-1", "property": "relaxed structure and formation energy", "method": {"name": "r²SCAN+rVV10", "program": "dft", "known_error": "On molecular and organic crystals with hydrogen in our tests, none with a Hubbard U, it put 14 formation energies 0.1 eV per atom below their measured enthalpies, and made volumes 5% too small, on average. Its competing phases and elements may have used any of our builds. Put on one zero, their energies agreed within 0.13 meV per atom in nine of ten, but about one magnetic run in fifty ended in another state."}, "notes": ["The values with spin–orbit coupling rest on a further run, with no atom moved. All the others leave it out.", "The hull is built from a list of measured and predicted phases of these elements, in the same method. Most of those were relaxed by a learned potential and then loosely by DFT, which in a few left the potential's cell as it was.", "In our tests the cohesive energies of 22 transition metals missed by 0.4 eV per atom on average, and a compound carries its elements' errors in proportion.", "The formation energy leaves out zero-point energy, which matters with so much hydrogen.", "An organic compound can lie far above the hull and still keep, since its bonds change only over high barriers.", "A label such as C1 counts that element's sites, in the structure's order.", "Our list of phases has no other structure of this formula, so none was compared.", "r²SCAN binds monovalent Cu in halides too weakly against divalent Cu and the metal, by 0.3 to 0.5 eV for each Cu atom in our tests against measurement. So it makes the real CuCl, CuBr and CuI unstable, and halides with less Cu too stable.", "r²SCAN+rVV10 puts Cu's and Ag's filled d levels too high, so such a compound's gap is typically 0.6 to 1.1 eV too narrow, and can close."], "values": {"formation_energy_eV_per_atom": -0.094, "energy_above_hull_meV_per_atom": 90, "cohesive_energy_eV_per_atom": 3.81, "band_gap_eV": 1.32, "gap_is_direct": false, "least_direct_gap_eV": 1.56, "density_g_per_cm3": 2.67, "volume_Å3_per_atom": 14.62, "magnetic_order": "none", "formation_energy_with_spin_orbit_eV_per_atom": -0.092, "band_gap_with_spin_orbit_eV": 1.27, "least_direct_gap_with_spin_orbit_eV": 1.51, "dimensions_of_bonding": 1, "is_polar": false, "nearest_neighbours_Å": {"C–H": 1.09, "C–S": 1.67, "Cu–S": 2.21, "Cu–I": 2.61}, "neighbours": {"Cu": "1 S at 2.21 Å, 3 I (1 at 2.61, 1 at 2.63 and 1 at 2.69 Å) and 1 Cu at 2.69 Å [CuSI₃ tetrahedron, angles 101 to 127°]", "C1": "3 S (1 at 1.67, 1 at 1.72 and 1 at 1.73 Å)", "C2 and C3": "3 H at 1.09 Å and 1 S at 1.80 Å", "H1, H2, H3, H4, H5 and H6": "1 C at 1.09 Å", "S1 and S2": "2 C at 1.72 to 1.80 Å (102 to 105° apart)", "S3": "1 C at 1.67 Å and 1 Cu at 2.21 Å (C–S–Cu 113°)", "I": "3 Cu (1 at 2.61, 1 at 2.63 and 1 at 2.69 Å)"}, "lowest_mixture_of_other_formulas": [{"formula": "CH4", "space_group": "I-43m", "share_of_atoms": 0.536, "formation_energy_eV_per_atom": -0.258, "structure_is_from": "the Materials Project"}, {"formula": "CuS2", "space_group": "Pnnm", "share_of_atoms": 0.214, "formation_energy_eV_per_atom": -0.214, "structure_is_from": "the Materials Project"}, {"formula": "C", "share_of_atoms": 0.107}, {"formula": "I2", "share_of_atoms": 0.071}, {"formula": "S", "share_of_atoms": 0.071}], "energy_above_that_mixture_meV_per_atom": 90}, "measured": ["Measured at an unlisted temperature: a = 4.198 Å, b = 9.911 Å, c = 10.897 Å, α = 79.51°, β = 79.46° and γ = 79.93° (Rajput et al., Inorganic Chemistry, 2015; COD 4342492). The relaxed volume is 5.6% smaller. In the measured cell, the relaxed fractional coordinates put every atom but H within 0.20 Å of its measured place, and every H within 0.27 Å. A measured place of H is often rough, above all where it was found with X-rays, which hardly see H and put it too near the atom that it is bonded to.", "Measured: volume 15.49 Å³/atom (293 K, diffraction)."], "structure": {"cell": {"a": 4.09, "b": 9.828, "c": 10.768, "alpha": 79.69, "beta": 77.7, "gamma": 77.94}, "sites": [["Cu", "2i", 0.234, 0.0608, 0.0812], ["C", "2i", 0.1052, 0.3051, 0.2614], ["C", "2i", 0.1448, 0.7538, 0.4768], ["C", "2i", 0.3496, 0.5516, 0.1715], ["H", "2i", 0.084, 0.2674, 0.5471], ["H", "2i", 0.1804, 0.5864, 0.1019], ["H", "2i", 0.2413, 0.836, 0.4046], ["H", "2i", 0.3395, 0.659, 0.4799], ["H", "2i", 0.4065, 0.6429, 0.2018], ["H", "2i", 0.417, 0.514, 0.8697], ["S", "2i", 0.0522, 0.8246, 0.6263], ["S", "2i", 0.1461, 0.4557, 0.3149], ["S", "2i", 0.2104, 0.2803, 0.1077], ["I", "2i", 0.2434, 0.0923, 0.8272]], "relaxed_in": "r²SCAN+rVV10", "before_relaxation": {"source": "a measured one from the Crystallography Open Database", "space_group": "P-1", "cell": {"a": 4.198, "b": 9.911, "c": 10.897, "alpha": 79.51, "beta": 79.46, "gamma": 79.93}, "sites": [["Cu", "2i", 0.1876, 0.0584, 0.0865], ["C", "2i", 0.0922, 0.3051, 0.2599], ["C", "2i", 0.143, 0.7593, 0.4814], ["C", "2i", 0.326, 0.5533, 0.1717], ["H", "2i", 0.0571, 0.258, 0.5395], ["H", "2i", 0.1787, 0.575, 0.1106], ["H", "2i", 0.2378, 0.8261, 0.4159], ["H", "2i", 0.2936, 0.6744, 0.4889], ["H", "2i", 0.3719, 0.6378, 0.1914], ["H", "2i", 0.4743, 0.4996, 0.8623], ["S", "2i", 0.0592, 0.8252, 0.628], ["S", "2i", 0.1385, 0.4536, 0.3134], ["S", "2i", 0.1905, 0.2804, 0.1117], ["I", "2i", 0.2824, 0.0917, 0.8286]]}}, "notes_on_the_results": {"notes": ["DFT reaches this structure both by itself and after a learned potential has taken the relaxation's first steps. No distortion of lower symmetry was looked for, except any that an order of spins or orbitals brings, so the crystal may be unstable against one.", "Its volume ends 6% smaller than in the measured structure from which it began. The calculation leaves out thermal and zero-point expansion.", "Through its 1 S and 3 I, Cu shares edges with 2 Cu, and corners with 2 Cu (Cu–I–Cu 102°). That count leaves out C.", "The strongest bonds, judged by their lengths, form chains, and the shortest contact between those is H–H at 2.65 Å. Between atoms other than H it is C–S at 3.49 Å.", "The formation energy is relative to fcc Cu, graphite, H₂ molecules, orthorhombic S₈ and solid I₂.", "No moments survive from a start with parallel spins.", "The band gap is indirect, from Γ to the zone-boundary point k = (0.5, 0.5, 0.5). The least direct gap lies at Γ. Here k is in the reciprocal axes of the conventional cell."]}, "run_times": {"relaxation_and_ground_state": ["The learned potential PET-MAD, first guess at the structure, which DFT may not use (28 atoms): 25 s on 4 vCPUs (AMD EPYC).", "r²SCAN+rVV10 single point, 2 runs (28 atoms, 24 k-points, spin-polarised): 9 to 16 s each on 16 vCPUs (AMD EPYC).", "r²SCAN+rVV10 single point (28 atoms, 16 k-points): 13 s on 4 vCPUs (AMD EPYC).", "r²SCAN+rVV10 relaxation, 4 runs (28 atoms): from 11 s (16 k-points, 5 steps) to 42 s (24 k-points, 13 steps) on 16 vCPUs (AMD EPYC), summing to 89 s.", "r²SCAN+rVV10 single point with band energies, 2 runs (28 atoms, 24 k-points): 8 s (bands at 31 k-points) and 17 s (bands at 99 k-points) on 16 vCPUs (AMD EPYC).", "r²SCAN+rVV10+SOC single point with band energies (28 atoms, 16 k-points, bands at 13 k-points): 21 s on 16 vCPUs (AMD EPYC).", "Together these used 45 vCPU-minutes."]}}